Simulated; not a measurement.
{"material": "amorphous SiO₂/largely crystalline HfO₂ with an oxide layer of 75% Sr and 25% Li", "family": "dipole layers between amorphous silica and largely crystalline hafnia", "design": {"dopant": "Sr", "codopant": "Li", "share": 25}, "added_cations_1e14_per_cm2": {"Li": 1.81, "Sr": 5.44}, "method": "Learned potentials made this structure. NEP89 quenched the two films, and PET-MAD relaxed them, and then, with every mass set to 25 u, melted the middle of the stack at 5000 K, held it at 3200 K for 4.5 ps, cooled it to 1400 K in 9 ps and then to 100 K, and relaxed it. r²SCAN at 500 eV (PAW, Γ point, dipole correction) then relaxed it for up to 12 steps, towards 0.12 eV/Å. Atoms tagged 0 stayed where the potentials put them, and those tagged 2 moved as one body. The undoped stacks' and crystalline oxides' values were calculated beforehand in the DFT code, with the same PAW files. A threshold shift is the vacuum step of a blank, which is the same stack with a layer of HfO₂, less this stack's.", "check_against_measurements": "This method missed its check: for six elements, differences between mean shifts were 0.32 V off, where 0.25 was allowed and predicting no change gives 0.44. That supports a large change's direction, and not its size. The other quantities are unchecked. No measured shift was compared for Li. Measured with Sr alone, in other stacks: the most negative of five caps of unknown dose (Kirsch et al., Applied Physics Letters, 2008), whose shifts were 0.25 to 0.6 V in size (Sivasubramani et al., VLSI Symposium 2007).", "limits": "There is no silicon channel, gate metal or fixed charge, and the layer was put at the interface by hand. The potentials have no explicit long-range electrostatics. PET-MAD's energies favour large dipoles more than r²SCAN's do, so it probably exaggerates differences between layers. The slab's free faces can set its gap. The melt's height is fixed by an assumed volume for each oxide, which the added thickness mostly repeats.", "note": "This is one small glass. Its step scatters from glass to glass by 0.6 to 1.2 V, depending on the layer, so only the mean of many is a prediction. A state's shares are as the DFT code divides it among the atoms, and another division would give other shares.", "zero_of_the_shifts": "The blank only adds HfO₂ to HfO₂, which should shift nothing, yet its vacuum step lies 0.26 ± 0.05 V from that of the stack with no layer, for an unknown cause. So the zero of these shifts is unsure by about that much, and those from the blank were mostly more negative than the measured ones.", "threshold_shift_of_all_cells_V": {"mean": -1.219, "standard_error": 0.075, "cells": 128, "mean_from_the_stack_with_no_layer": -0.954}, "r2SCAN": {"vacuum_step_hafnia_less_silica_eV": -0.322, "slab_gap_eV": 4.418, "highest_filled_state_shares": {"O": 0.95, "Si": 0.0, "Hf": 0.05, "Li": 0.0, "Sr": 0.0}, "lowest_empty_state_shares": {"O": 0.67, "Si": 0.18, "Hf": 0.05, "Li": 0.01, "Sr": 0.1}, "threshold_shift_V": -1.533, "largest_force_left_eV_per_angstrom": 0.639, "dopants": {"Li": {"effective_coordination_number": 2.75, "oxygen_bond_angstrom": 1.919, "share_of_its_oxygens_on_Si": 0.33, "share_of_its_oxygens_on_Hf": 0.67}, "Sr": {"effective_coordination_number": 5.04, "oxygen_bond_angstrom": 2.503, "share_of_its_oxygens_on_Si": 0.8, "share_of_its_oxygens_on_Hf": 0.28}}, "Si_O_Si_bridges": 40, "oxygens_on_one_Si": 17, "O_O_bonds": 0}, "structure_from_the_learned_potentials": {"cell_angstrom": [10.5, 10.5, 29.0], "elements": "O O O O O O O O O O Si O O Si O Si O Si Si Si O O Si O Si Si O O O O O O O O O Si Si Si Si O O O O Si Si Si Si O O O O O O Si O Si Si Si O Si Si O O O Si O O O O O O O Hf O O Hf O O O Hf Hf O Hf O Hf Hf Hf Hf O Hf O O Hf O O O Hf Hf Hf O O O O O O O O O O O O Hf Hf O Hf Hf O O O Hf O O Hf O O O O O Hf O O O O O O Hf O O Hf O O O O Hf Li Sr Sr O Li Sr O O O O O O Sr Sr Sr", "tags": "000000101001100110010111001110000001011111110011010100101011101010111111111211222211112211212122112222211112221211221211111121212122122122112222111111111111111", "positions_angstrom": [[5.554, 1.892, 6.38], [6.562, 4.452, 5.872], [10.26, 9.547, 7.817], [0.335, 1.472, 8.936], [4.855, 10.169, 7.744], [3.696, 0.195, 5.404], [7.762, 2.227, 12.893], [0.95, 10.071, 5.49], [9.972, 8.833, 13.721], [6.982, 8.707, 7.845], [5.445, 3.518, 6.674], [3.243, 1.002, 14.927], [3.361, 7.86, 13.999], [2.313, 3.588, 6.308], [0.058, 5.784, 8.083], [3.26, 7.773, 9.492], [8.501, 0.339, 14.555], [0.138, 5.9, 6.468], [1.889, 1.726, 8.54], [4.592, 1.54, 15.626], [4.656, 7.613, 8.649], [1.997, 7.31, 8.617], [3.062, 7.498, 15.663], [8.026, 3.857, 9.788], [2.177, 0.62, 5.864], [10.296, 10.442, 9.146], [5.656, 1.521, 14.313], [2.475, 10.302, 12.218], [5.816, 0.747, 11.87], [8.821, 9.131, 5.786], [3.919, 3.954, 6.216], [5.776, 3.847, 8.264], [0.394, 7.495, 6.118], [2.238, 0.575, 7.472], [6.264, 9.827, 5.604], [4.793, 7.322, 13.386], [7.304, 8.705, 6.232], [2.41, 10.423, 10.654], [0.816, 6.382, 9.34], [10.235, 2.034, 13.507], [8.907, 10.486, 9.888], [6.073, 5.444, 10.304], [3.401, 9.331, 9.918], [2.457, 5.37, 11.245], [7.601, 5.665, 6.314], [6.919, 4.729, 9.068], [6.208, 9.675, 11.774], [3.669, 4.317, 10.98], [7.612, 5.646, 7.936], [3.036, 6.921, 10.863], [9.173, 5.46, 5.867], [7.668, 9.313, 12.422], [2.057, 3.175, 7.855], [10.387, 9.056, 6.274], [0.936, 9.869, 10.183], [5.102, 0.3, 6.26], [5.147, 4.775, 11.473], [5.566, 8.991, 8.61], [1.812, 5.454, 12.682], [8.48, 9.309, 13.983], [6.159, 2.014, 12.878], [7.103, 7.134, 5.777], [5.016, 0.916, 17.046], [1.957, 2.213, 5.441], [8.793, 1.916, 14.181], [1.336, 4.87, 5.958], [6.137, 9.262, 10.163], [5.615, 3.45, 12.312], [1.407, 5.042, 10.058], [10.469, 7.209, 10.396], [2.679, 1.382, 9.924], [4.797, 6.023, 12.42], [6.71, 0.845, 19.342], [8.118, 10.154, 18.741], [8.358, 7.004, 19.96], [1.342, 7.286, 22.064], [7.694, 8.418, 15.076], [6.233, 4.982, 17.379], [8.341, 5.92, 23.54], [10.092, 4.621, 23.169], [4.844, 2.037, 22.067], [4.844, 5.918, 23.536], [9.952, 5.608, 19.375], [6.865, 2.445, 17.999], [1.11, 2.927, 17.836], [6.819, 6.927, 16.07], [6.59, 9.87, 23.166], [6.594, 4.624, 23.167], [8.11, 4.66, 19.179], [4.999, 3.178, 17.933], [6.59, 8.397, 21.774], [9.964, 4.189, 17.713], [1.341, 2.035, 22.068], [1.31, 6.995, 19.984], [1.34, 8.726, 23.589], [8.34, 0.668, 23.544], [4.581, 8.416, 18.36], [9.9, 0.589, 19.367], [10.09, 9.872, 23.167], [3.093, 3.147, 21.783], [10.092, 3.147, 21.781], [8.339, 8.727, 23.586], [4.845, 3.477, 23.593], [1.383, 4.492, 19.279], [2.785, 9.582, 18.488], [4.807, 7.13, 19.96], [4.716, 4.629, 19.355], [4.838, 0.668, 23.539], [10.092, 8.397, 21.777], [3.092, 8.398, 21.777], [3.067, 2.393, 18.144], [8.341, 7.285, 22.062], [2.987, 5.635, 19.579], [3.036, 6.956, 18.113], [4.841, 7.286, 22.062], [3.093, 4.621, 23.169], [1.326, 1.562, 19.888], [1.342, 5.916, 23.537], [6.513, 7.551, 18.006], [6.569, 5.944, 19.363], [10.241, 6.846, 17.833], [0.026, 1.27, 17.573], [1.288, 8.127, 18.199], [2.683, 5.95, 15.603], [8.343, 3.478, 23.594], [8.392, 1.835, 20.039], [10.089, 5.868, 21.581], [1.724, 8.36, 16.113], [8.342, 2.035, 22.069], [4.905, 1.983, 19.887], [1.341, 3.475, 23.596], [3.084, 0.619, 21.582], [4.581, 3.169, 15.94], [3.092, 5.87, 21.583], [10.087, 0.619, 21.584], [3.26, 0.799, 19.424], [4.841, 8.726, 23.59], [6.589, 0.62, 21.583], [8.038, 3.914, 17.122], [4.458, 8.085, 16.331], [1.339, 0.667, 23.541], [6.593, 5.87, 21.579], [6.594, 3.148, 21.78], [3.09, 9.873, 23.167], [3.697, 10.268, 13.563], [1.234, 8.049, 12.47], [0.898, 0.566, 15.23], [8.448, 2.829, 15.453], [8.717, 8.413, 18.767], [8.385, 8.102, 10.031], [8.278, 5.63, 15.959], [0.041, 9.274, 19.13], [5.114, 10.001, 19.432], [1.353, 3.307, 15.964], [5.701, 6.665, 14.503], [5.192, 8.709, 12.589], [0.214, 5.599, 15.737], [2.945, 3.949, 14.354], [9.361, 2.398, 10.965]]}, "structure_after_r2SCAN": {"cell_angstrom": [10.5, 10.5, 29.0], "elements": "O O O O O O O O O O Si O O Si O Si O Si Si Si O O Si O Si Si O O O O O O O O O Si Si Si Si O O O O Si Si Si Si O O O O O O Si O Si Si Si O Si Si O O O Si O O O O O O O Hf O O Hf O O O Hf Hf O Hf O Hf Hf Hf Hf O Hf O O Hf O O O Hf Hf Hf O O O O O O O O O O O O Hf Hf O Hf Hf O O O Hf O O Hf O O O O O Hf O O O O O O Hf O O Hf O O O O Hf Li Sr Sr O Li Sr O O O O O O Sr Sr Sr", "tags": "000000101001100110010111001110000001011111110011010100101011101010111111111211222211112211212122112222211112221211221211111121212122122122112222111111111111111", "positions_angstrom": [[5.554, 1.892, 6.38], [6.562, 4.452, 5.872], [10.26, 9.547, 7.817], [0.335, 1.472, 8.936], [4.855, 10.169, 7.744], [3.696, 0.195, 5.404], [7.795, 2.29, 12.652], [0.95, 10.071, 5.49], [9.644, 8.762, 13.079], [6.982, 8.707, 7.845], [5.445, 3.518, 6.674], [3.435, 1.126, 14.837], [3.49, 7.809, 13.919], [2.313, 3.588, 6.308], [0.058, 5.784, 8.083], [3.263, 7.774, 9.494], [8.989, 0.616, 14.27], [0.138, 5.9, 6.468], [1.889, 1.726, 8.54], [4.864, 1.532, 15.466], [4.656, 7.613, 8.649], [2.015, 7.28, 8.618], [3.339, 7.614, 15.689], [8.025, 3.897, 9.806], [2.177, 0.62, 5.864], [10.296, 10.442, 9.146], [5.901, 1.414, 14.156], [2.479, 10.379, 12.223], [5.632, 0.961, 11.648], [8.821, 9.131, 5.786], [3.919, 3.954, 6.216], [5.776, 3.847, 8.264], [0.394, 7.495, 6.118], [2.238, 0.575, 7.472], [6.264, 9.827, 5.604], [4.896, 7.455, 13.19], [7.304, 8.705, 6.232], [2.412, 10.454, 10.65], [0.802, 6.397, 9.342], [10.292, 2.567, 13.21], [8.94, 10.541, 9.938], [6.017, 5.435, 10.286], [3.378, 9.335, 9.922], [2.398, 5.425, 11.298], [7.601, 5.665, 6.314], [6.919, 4.729, 9.068], [6.034, 9.893, 11.648], [3.593, 4.338, 11.06], [7.612, 5.646, 7.936], [3.038, 6.935, 10.878], [9.173, 5.46, 5.867], [7.402, 9.748, 12.517], [2.057, 3.175, 7.855], [10.387, 9.056, 6.274], [0.946, 9.888, 10.186], [5.102, 0.3, 6.26], [5.105, 4.796, 11.456], [5.566, 8.991, 8.61], [1.787, 5.58, 12.752], [8.504, 9.617, 13.804], [6.195, 2.064, 12.725], [7.103, 7.134, 5.777], [5.332, 0.65, 16.751], [1.957, 2.213, 5.441], [8.894, 2.238, 13.909], [1.336, 4.87, 5.958], [6.17, 9.376, 10.102], [5.591, 3.515, 12.337], [1.344, 5.057, 10.123], [10.521, 7.252, 10.414], [2.688, 1.405, 9.918], [4.766, 5.992, 12.486], [6.846, 1.432, 19.066], [8.233, 10.716, 18.528], [8.556, 7.625, 19.603], [1.523, 7.981, 21.707], [7.928, 8.938, 15.134], [6.352, 5.504, 16.986], [8.522, 6.615, 23.183], [10.273, 5.316, 22.812], [5.025, 2.732, 21.71], [5.025, 6.612, 23.179], [10.093, 6.192, 19.022], [6.907, 2.954, 17.666], [1.313, 3.473, 17.632], [6.952, 7.322, 15.779], [6.771, 10.565, 22.809], [6.776, 5.319, 22.81], [8.23, 5.294, 18.785], [5.137, 3.829, 17.671], [6.771, 9.092, 21.417], [10.133, 4.678, 17.433], [1.522, 2.73, 21.711], [1.575, 7.724, 19.596], [1.522, 9.421, 23.232], [8.521, 1.363, 23.186], [4.864, 9.233, 17.87], [10.02, 1.172, 19.053], [10.271, 10.566, 22.81], [3.274, 3.842, 21.425], [10.273, 3.842, 21.424], [8.52, 9.422, 23.229], [5.026, 4.172, 23.236], [1.644, 5.18, 18.894], [2.938, 10.215, 18.055], [4.961, 7.864, 19.572], [4.901, 5.328, 19.061], [5.019, 1.363, 23.182], [10.273, 9.092, 21.42], [3.273, 9.093, 21.42], [3.292, 2.861, 17.767], [8.522, 7.98, 21.704], [3.215, 6.398, 19.207], [3.315, 7.671, 17.626], [5.022, 7.98, 21.705], [3.274, 5.316, 22.812], [1.485, 2.226, 19.532], [1.524, 6.611, 23.18], [6.738, 8.147, 17.678], [6.731, 6.619, 19.048], [10.441, 7.354, 17.478], [0.115, 1.9, 17.311], [1.436, 8.72, 17.8], [3.129, 6.011, 15.725], [8.524, 4.173, 23.236], [8.545, 2.489, 19.67], [10.27, 6.563, 21.224], [1.887, 8.473, 15.727], [8.523, 2.73, 21.712], [5.055, 2.649, 19.525], [1.522, 4.17, 23.239], [3.265, 1.314, 21.225], [4.93, 3.156, 15.738], [3.273, 6.565, 21.225], [10.268, 1.314, 21.226], [3.42, 1.356, 19.135], [5.022, 9.42, 23.233], [6.77, 1.314, 21.225], [8.209, 4.385, 16.8], [4.814, 8.384, 15.92], [1.52, 1.362, 23.184], [6.774, 6.564, 21.222], [6.776, 3.843, 21.422], [3.271, 10.568, 22.81], [3.629, 10.166, 13.657], [1.318, 8.16, 12.508], [1.052, 1.316, 15.013], [8.505, 3.136, 15.183], [8.793, 8.987, 18.271], [8.526, 8.307, 10.78], [8.489, 6.038, 15.652], [0.15, 9.886, 18.598], [5.201, 10.634, 19.291], [1.528, 3.65, 15.701], [6.207, 7.13, 13.99], [5.024, 8.825, 12.304], [0.473, 5.942, 15.405], [3.306, 4.177, 14.244], [9.549, 2.589, 10.831]]}, "run_times": ["melt and quench of 2 cells with the learned potential PET-MAD, 64 runs (159 atoms): 2,457 to 6,247 s each on 4 vCPUs (AMD EPYC, Intel Xeon).", "r²SCAN relaxation, 128 runs (159 atoms): 148 to 805 s each on 16 vCPUs (AMD EPYC, Intel Xeon).", "HSE06 single point, 4 runs (159 atoms): 485 to 818 s each on 16 vCPUs (AMD EPYC, Intel Xeon)."]}